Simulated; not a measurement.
{"property": "how strain changes a hop's barrier", "host": "fluorite-type CaF2", "formula": "CaF2", "defect": "In on a site of Ca paired with a vacancy of Ca", "symbol": "In_Ca–v_Ca", "method": "Plane-wave PAW DFT, in a supercell of 120 sites with one k-point away from Γ, Gaussian smearing of 0.01 eV and no symmetry, at 0 K and without vibrations, dispersion or spin–orbit coupling. The starts are the lowest form and the highest saddle of the lowest path for long-range travel that a search with elastic bands had found in r²SCAN, without strain and with an older build. That path keeps the vacancy within 5.5 Å of the guest. r²SCAN relaxed the atoms to 0.005 eV/Å without strain, and to 0.01 at each strain of the series. The saddle, to twice those forces, came from a minimum-mode search that tested its curvature and order once but not its ends, and was mostly followed by relaxations across that mode and our own Newton steps along it. HSE06 and PBEsol each moved the atoms again, without strain. Each method has its own lattice and elastic constants, and its cutoff's middle is 570 eV in r²SCAN, 510 eV in HSE06 and 510 eV in PBEsol. Each relaxed cell was searched for lower electronic states. A strained one starts from the unstrained structure and magnetic order, so another form may come lower under strain. Dipoles come from the stress less the perfect supercell's, averaged over the defect's own symmetry. Charged formation energies have Kumagai and Oba's correction, with r²SCAN's static permittivity and its slope in the strain. Their dipoles take the band edge's own slope, in place of the program's estimated offset. A barrier is a plain difference of energies.", "known_error": "This kind missed its check against measurements. The main methods missed five measured migration volumes, all small, by 93% of their mean size on average. Only one was in a host with a gap, germanium, where r²SCAN has the right sign but over twice the size. No saddle's anisotropy was checked. A migration volume can depend on the supercell's size, mostly in oxides and Ge. In r²SCAN a larger supercell changed 13 of 77 migration volumes by over 10% and 0.5 Å³, with a median of 19% among those. Ten of them were among the 32 in oxides, and two among the five in Ge.", "definitions": "Strain and stress are positive in tension. The conventional cell's a lies along x and its b in the plane of x and y, and tensors are listed as xx, yy, zz, yz, xz and xy. The elastic dipole is minus the formation energy's slope in the strain, with the atoms' chemical potentials fixed. The relaxation volume is that energy's slope in the pressure, where 1 Å³ is 6.24 meV/GPa. It's the crystal's change of volume at a fixed number of sites. An atom's listed neighbours are only its nearest, and may leave out bonds that are over about a tenth longer. So these volumes and the series leave out the new site that a vacancy's atom may take elsewhere, which its formation volume and enthalpy would include. A charged defect's values depend on where its electrons go, and have the Fermi level tied to the valence band's top unless they name the conduction band. Where a strain splits either edge, dipoles and slopes take its mean. The barrier is the saddle's energy over the lowest form's, which needn't lie beside it, and leaves out the defect's formation. The migration dipole is the saddle's less the mean over the lowest form's orientations, and a positive migration volume means that pressure raises the barrier. Under biaxial strain the crystal is a film on the named plane with a free face, and under uniaxial stress a bar along the named direction with free sides, both by linear elasticity. Slopes are for the printed orientation under each equivalent plane or direction. The series takes at each sign the one that lowers the energy most, as if the defect could turn, and does so for the form and the saddle separately, so it gives the easiest copy of this hop, which needn't be enough for long-range travel. The barrier's slopes hold only while a strain splits the lowest form's orientations by less than kT.", "notes": ["This charge needn't be the stable one at a given Fermi level.", "The series changes the barrier by more than the margin at which the search met another form. No such rival was strained, so at the larger strains this needn't be the barrier to travel."], "host_crystal": {"space_group": "Fm-3m", "a_b_c_Å": {"r²SCAN": [5.438, 5.438, 5.438], "HSE06": [5.468, 5.468, 5.468], "PBEsol": [5.42, 5.42, 5.42]}, "volume_per_atom_Å3": {"r²SCAN": 13.4, "HSE06": 13.62, "PBEsol": 13.27}, "bulk_modulus_GPa": {"r²SCAN": 89, "HSE06": 83, "PBEsol": 86}, "elastic_constants_in_r²SCAN_GPa": {"C11": 172, "C12": 48, "C44": 35}, "band_gap_eV": {"r²SCAN": 8.03, "HSE06": 9.34, "PBEsol": 7.24}, "gap_under_pressure_meV_per_GPa": {"r²SCAN": 67.1, "HSE06": 76.0, "PBEsol": 67.5}}, "lowest_form": {"charge": -1, "net_spin_μB": 0, "structure_in_r²SCAN": {"point_group_within_0.1_Å": "mm2", "in_words": "One In has 8 F at 2.12 to 2.27 Å, and lies on a site of Ca, which in the perfect crystal has 8 neighbours at a mean 2.35 Å. A site of Ca, which in the perfect crystal has 8 neighbours at a mean 2.35 Å, is empty, with 8 F at 2.57 to 2.62 Å from its middle.", "nearest_atoms_Å": ["In -1.36 -1.35 0.00", "F -0.22 -0.21 1.38", "F -0.21 -0.21 -1.36", "F -2.64 -2.63 -1.29", "F -2.65 -2.63 1.27", "F -2.74 -0.07 1.27", "F -2.73 -0.08 -1.28", "F -0.08 -2.72 1.28", "F -0.07 -2.72 -1.27", "F 2.83 -0.14 1.49", "F 2.83 -0.14 -1.49", "F -0.14 2.84 -1.49", "F -0.14 2.84 1.50", "F 2.86 2.85 -1.51", "F 2.86 2.86 1.49"]}, "Bader_charges_and_volumes_in_r²SCAN": "In +2.22 e and 11.1 Å³; the perfect host's Ca +1.69 e and 11.3 Å³; the perfect host's F -0.85 e and 14.4 Å³", "elastic_dipole_eV": {"r²SCAN": [3.3, 3.3, 1.7, 0.0, 0.0, 0.0], "HSE06": [3.6, 3.6, 1.8, 0.0, 0.0, 0.0], "PBEsol": [3.8, 3.8, 2.2, 0.0, 0.0, 0.0]}, "relaxation_volume_Å3": {"r²SCAN": 4.9, "HSE06": 5.8, "PBEsol": 6.0}, "relaxation_volume_with_the_Fermi_level_at_the_conduction_band_Å3": {"r²SCAN": -5.8, "HSE06": -6.3, "PBEsol": -4.8}}, "saddle": {"charge": -1, "net_spin_μB": 0, "structure_in_r²SCAN": {"point_group_within_0.1_Å": "1", "in_words": "One In lies between the sites, with 5 F at 1.98 to 2.13 Å. A site of Ca, which in the perfect crystal has 8 neighbours at a mean 2.35 Å, is empty, with 6 F at 2.32 to 2.48 Å and 2 F at 2.65 to 2.66 Å from its middle. A site of Ca, which in the perfect crystal has 8 neighbours at a mean 2.35 Å, is empty, with 1 F at 2.20 Å and 7 F at 2.41 to 2.75 Å from its middle. The host's other largest moves are F by 0.74 Å, F by 0.42 Å, F by 0.32 Å and F by 0.31 Å.", "nearest_atoms_Å": ["In 0.30 -0.60 0.01", "F -0.42 0.21 1.67", "F -0.06 0.43 -1.65", "F 0.04 -2.18 -1.32", "F 2.04 -0.10 1.02", "F 0.06 -2.29 1.27", "F -2.89 -2.49 -1.47", "F -2.88 0.42 -1.43", "F -2.90 -2.49 1.48", "F 2.71 3.07 1.48", "F 2.69 3.14 -1.47", "F -0.29 3.09 1.49", "F 2.56 0.06 -1.50", "F -0.29 3.16 -1.50", "F -3.05 0.48 1.53"]}, "Bader_charges_and_volumes_in_r²SCAN": "In +2.17 e and 13.3 Å³", "elastic_dipole_eV": {"r²SCAN": [9.7, 11.5, 17.2, 0.4, -0.1, -3.9], "HSE06": [11.2, 12.8, 17.9, 0.3, 0.0, -3.9], "PBEsol": [10.3, 12.0, 17.2, 0.4, -0.1, -3.6]}, "relaxation_volume_Å3": {"r²SCAN": 22.9, "HSE06": 26.8, "PBEsol": 24.4}, "relaxation_volume_with_the_Fermi_level_at_the_conduction_band_Å3": {"r²SCAN": 12.1, "HSE06": 14.7, "PBEsol": 13.6}}, "hop": {"largest_moves_between_its_ends": "In by (2.1, 0.6, 0.0) Å", "barrier_eV": {"r²SCAN": 2.48, "HSE06": 2.19, "PBEsol": 2.27}, "migration_dipole_eV": {"r²SCAN": [6.9, 8.8, 14.5, 0.4, -0.1, -3.9], "HSE06": [8.2, 9.8, 14.9, 0.3, 0.0, -3.9], "PBEsol": [7.1, 8.8, 14.0, 0.4, -0.1, -3.6]}, "migration_volume_Å3": {"r²SCAN": 18.0, "HSE06": 21.0, "PBEsol": 18.5}, "slopes_of_the_barrier": {"meV_per_%_of_biaxial_strain": {"(0 0 1)": {"r²SCAN": -75, "HSE06": -102, "PBEsol": -80}, "(0 1 0)": {"r²SCAN": -165, "HSE06": -180, "PBEsol": -161}, "(1 0 0)": {"r²SCAN": -193, "HSE06": -204, "PBEsol": -189}}, "meV_per_%_of_strain_under_uniaxial_stress": {"[1 1 0]": {"r²SCAN": 37, "HSE06": 31, "PBEsol": 33}, "[1 -1 0]": {"r²SCAN": -77, "HSE06": -84, "PBEsol": -74}, "[1 0 -1], [0 1 -1]": {"r²SCAN": -45, "HSE06": -47, "PBEsol": -43}, "[0 1 1]": {"r²SCAN": -57, "HSE06": -58, "PBEsol": -54}, "[1 0 1]": {"r²SCAN": -42, "HSE06": -47, "PBEsol": -40}}}, "classical_rates_with_an_assumed_prefactor_of_1e13_per_s": {"at_400_°C": {"log10_of_hops_per_s": {"r²SCAN": -5.6, "HSE06": -3.4, "PBEsol": -4.0}, "factor_at_1_GPa_of_pressure": {"r²SCAN": 0.14, "HSE06": 0.1, "PBEsol": 0.14}, "range_of_the_methods_in_decades": 2.2}}}, "agreement_of_the_methods": "Each of the defect's volumes and slopes has 3 methods. Of the 13 that aren't close to zero, they agree on every sign, and their range is a median 15% of the largest size.", "series_in_r²SCAN": {"hydrostatic_pressure": {"volume_change_%": [-1.5, 0.0, 1.5], "pressure_GPa": [1.39, 0.0, -1.29], "lowest_form": {"mean_distance_from_In_to_its_8_nearest_F_Å": [2.212, 2.219, 2.226], "mean_distance_from_an_empty_site_of_Ca_to_its_neighbours_Å": [2.562, 2.592, 2.623]}, "saddle": {"mean_distance_from_In_to_its_5_nearest_F_Å": [2.049, 2.05, 2.051], "mean_distance_from_an_empty_site_of_Ca_to_its_neighbours_Å": [2.475, 2.498, 2.522]}, "barrier_eV": [2.627, 2.479, 2.326]}, "biaxial_strain_on_(0 0 1)_unless_another_is_named": {"strain_%": [-2.0, -1.0, 0.0, 1.0, 2.0], "stress_GPa": [-4.1, -1.99, 0.0, 1.87, 3.64], "volume_change_per_unit_strain": 1.44, "lowest_form": {"plane": ["(0 1 0)", "(0 1 0)", null, "(0 0 1)", "(0 0 1)"], "mean_distance_from_In_to_its_8_nearest_F_Å": [2.204, 2.212, 2.219, 2.225, 2.231], "mean_distance_from_an_empty_site_of_Ca_to_its_neighbours_Å": [2.538, 2.565, 2.592, 2.625, 2.66]}, "saddle": {"plane": ["(0 0 1)", "(0 0 1)", null, "(1 0 0)", "(1 0 0)"], "mean_distance_from_In_to_its_5_nearest_F_Å": [2.053, 2.052, 2.05, 2.052, 2.055], "mean_distance_from_an_empty_site_of_Ca_to_its_neighbours_Å": [2.45, 2.474, 2.498, 2.519, 2.542]}, "barrier_eV": [2.609, 2.554, 2.479, 2.301, 2.117]}, "uniaxial_stress_along_[1 1 0]_unless_another_is_named": {"strain_%": [-1.0, 0.0, 1.0], "stress_GPa": [-1.04, 0.0, 1.02], "volume_change_per_unit_strain": 0.38, "lowest_form": {"direction": ["[1 0 -1]", null, "[1 -1 0]"], "mean_distance_from_In_to_its_8_nearest_F_Å": [2.217, 2.219, 2.222], "mean_distance_from_an_empty_site_of_Ca_to_its_neighbours_Å": [2.585, 2.592, 2.6]}, "saddle": {"direction": ["[1 1 0]", null, "[1 -1 0]"], "mean_distance_from_In_to_its_5_nearest_F_Å": [2.052, 2.05, 2.05], "mean_distance_from_an_empty_site_of_Ca_to_its_neighbours_Å": [2.492, 2.498, 2.505]}, "barrier_eV": [2.443, 2.479, 2.407]}}, "run_times": ["r²SCAN relaxation and search for lower states of the perfect supercell, in the DFT code (120 atoms): 142 s on 8 vCPUs (AMD EPYC).", "r²SCAN relaxation and search for lower states, in the DFT code (119 atoms): 135 s on 8 vCPUs (AMD EPYC 9755).", "r²SCAN relaxations and searches for lower states under strain of the perfect supercell, in the DFT code, 7 runs (120 atoms): 189 to 493 s each on 8 vCPUs (AMD EPYC, Intel Xeon).", "r²SCAN relaxations and searches for lower states under strain, in the DFT code (119 atoms): 938 s on 8 vCPUs (AMD EPYC 9755).", "r²SCAN saddle search and search for lower states, in the DFT code (119 atoms): 497 s on 8 vCPUs (AMD EPYC 9755).", "r²SCAN saddle searches and searches for lower states under strain, in the DFT code (119 atoms): 808 s on 8 vCPUs (AMD EPYC 9755).", "HSE06 relaxation and search for lower states of the perfect supercell, in the DFT code (120 atoms): 22 s on one H200.", "HSE06 relaxation and search for lower states, in the DFT code (119 atoms): 23 s on one H100.", "HSE06 saddle search and search for lower states, in the DFT code (119 atoms): 25 s on one H100.", "PBEsol relaxation and search for lower states of the perfect supercell, in the DFT code (120 atoms): 75 s on 8 vCPUs (AMD EPYC).", "PBEsol relaxation and search for lower states, in the DFT code (119 atoms): 92 s on 8 vCPUs (AMD EPYC 9755).", "PBEsol saddle search and search for lower states, in the DFT code (119 atoms): 91 s on 8 vCPUs (AMD EPYC 9755)."]}